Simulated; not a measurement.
{"material": "Mo₀.₂₅W₀.₇₅S₂ on WSe₂", "family": "stacked monolayers of transition-metal dichalcogenides", "design": {"first": "WSe2", "second": "Mo0.25W0.75S2"}, "what": "The band offsets of one monolayer on another. The barrier for an electron is the second sheet's conduction edge less the first's, and for a hole the first's valence edge less the second's. Where a sheet's two faces are of different elements, the one named last faces the other sheet. A polar sheet's free structure may be given either way up. No sheet's stability was tested. Structures are Cartesian, in Å.", "method": "Each free sheet is relaxed in r²SCAN+rVV10 within its structure type, after a rough relaxation in PBEsol. Its band edges against the vacuum are HSE06's, with r²SCAN's shift by spin–orbit coupling. A slightly strained common cell, relaxed in r²SCAN+rVV10, adds the dipole that joining makes. It stands for a twisted or incommensurate stack, on which the spacing and binding depend. The sheets' mixing of states and screening of each other are left out, as are excitons, and an alloy is one ordered cell. All is in VASP, without spin polarisation.", "check_against_measurements": {"summary": "Five measured barriers for electrons, all between dichalcogenides of Mo, W or Pt, were missed by 0.07 eV on average, and the difference between two that share a sheet by 0.13 eV, against 0.29 for predicting no change. Three are differences of excitons' energies that neglect their binding, so are probably too small (Baranowski 2017, Catanzaro 2023, Zhao 2024), one is converted from a valence offset (Li 2021, with Goryca 2019's gaps), and the only one from tunnelling spectra was missed by 0.26 eV (Zhang 2025). No polar sheet, no sheet of Zr, Hf or Pd, and no gap or binding energy was checked.", "properties": {"barrier for electrons": {"bar": "missed, with only five measured junctions and four independent changes, where it asks for six of each (their error in a change was 0.13 eV, against 0.29 for predicting none)", "least_change_taken_as_resolved": "0.3 eV"}}, "failed": {"barrier for holes": "an error in a change of 1.12 eV, against a bar of 0.35 and 1.07 for predicting no change, mostly through three doubtful measurements among nine"}}, "first": {"name": "WSe2", "formula": "WSe2", "structure_type": "trigonal prisms, like MoS₂", "edges_against_the_facing_vacuum_eV": {"r2SCAN": {"valence": -5.308, "conduction": -3.622}, "HSE06": {"valence": -5.493, "conduction": -3.472}, "HSE06_with_spin_orbit_shift": {"valence": -5.248, "conduction": -3.527}}, "edges_in_this_cell's_zone": ["K", "K"], "gap_eV": 1.72, "least_direct_gap_eV": 1.72, "vacuum_rise_from_far_to_facing_side_eV": -0.0, "before_relaxing": {"symbols": ["Se", "W", "Se"], "cell": [[3.3667, 0.0, 0.0], [-1.68335, 2.915648, 0.0], [0.0, 0.0, 17.362545]], "positions": [[-0.0, 1.943765, 7.0], [0.0, 0.0, 8.681272], [-0.0, 1.943765, 10.362545]]}, "relaxed": {"symbols": ["Se", "W", "Se"], "cell": [[3.304491, 0.0, 0.0], [-1.652245, 2.861773, 0.0], [0.0, 0.0, 17.333978]], "positions": [[-0.0, 1.907849, 7.0], [-0.0, 0.0, 8.666989], [-0.0, 1.907849, 10.333978]]}}, "second": {"name": "Mo0.25W0.75S2", "formula": "MoW3S8", "structure_type": "trigonal prisms, with the metals ordered in a 2×2 cell", "edges_against_the_facing_vacuum_eV": {"r2SCAN": {"valence": -5.96, "conduction": -4.065}, "HSE06": {"valence": -6.17, "conduction": -3.912}, "HSE06_with_spin_orbit_shift": {"valence": -5.996, "conduction": -3.948}}, "edges_in_this_cell's_zone": ["K", "K"], "gap_eV": 2.048, "least_direct_gap_eV": 2.048, "vacuum_rise_from_far_to_facing_side_eV": -0.0, "before_relaxing": {"symbols": ["S", "Mo", "S", "S", "W", "S", "S", "W", "S", "S", "W", "S"], "cell": [[6.3142, 0.0, 0.0], [-3.1571, 5.468258, 0.0], [0.0, 0.0, 17.153204]], "positions": [[-0.0, 1.822753, 7.0], [0.0, 0.0, 8.576602], [-0.0, 1.822753, 10.153204], [-1.57855, 4.556881, 7.0], [-1.57855, 2.734129, 8.576602], [-1.57855, 4.556881, 10.153204], [3.1571, 1.822753, 7.0], [3.1571, 0.0, 8.576602], [3.1571, 1.822753, 10.153204], [1.57855, 4.556881, 7.0], [1.57855, 2.734129, 8.576602], [1.57855, 4.556881, 10.153204]]}, "relaxed": {"symbols": ["S", "Mo", "S", "S", "W", "S", "S", "W", "S", "S", "W", "S"], "cell": [[6.348721, 0.0, 0.0], [-3.17436, 5.498154, 0.0], [0.0, 0.0, 17.122658]], "positions": [[-0.0, 1.835131, 7.0], [-0.0, 0.0, 8.561329], [-0.0, 1.835131, 10.122658], [-1.58509, 4.580588, 7.0], [-1.58176, 2.752206, 8.561329], [-1.58509, 4.580588, 10.122658], [3.17436, 1.832718, 7.002283], [-0.0, 5.491895, 8.561329], [3.17436, 1.832718, 10.120376], [1.58509, 4.580588, 7.0], [1.58176, 2.752206, 8.561329], [1.58509, 4.580588, 10.122658]]}}, "alignment": "type II, with electrons in Mo₀.₂₅W₀.₇₅S₂ and holes in WSe₂, 1.32 eV apart", "barriers_from_first_into_second_eV": {"electron": -0.401, "hole": 0.728}, "stack": {"principal_strains": [[0.0083, 0.0083], [-0.0081, -0.0081]], "spacing_A": 3.5, "rigid_binding_meV_per_A2": 17.73, "rise_of_second_sheet_by_the_dipole_eV": 0.02, "before_relaxing": {"symbols": ["Se", "W", "Se", "Se", "W", "Se", "Se", "W", "Se", "Se", "W", "Se", "Se", "W", "Se", "Se", "W", "Se", "Se", "W", "Se", "Se", "W", "Se", "Se", "W", "Se", "Se", "W", "Se", "Se", "W", "Se", "Se", "W", "Se", "Se", "W", "Se", "Se", "W", "Se", "Se", "W", "Se", "Se", "W", "Se", "Se", "W", "Se", "Se", "W", "Se", "Se", "W", "Se", "Se", "W", "Se", "Se", "W", "Se", "Se", "W", "Se", "Se", "W", "Se", "Se", "W", "Se", "Se", "W", "Se", "S", "Mo", "S", "S", "W", "S", "S", "W", "S", "S", "W", "S", "S", "Mo", "S", "S", "W", "S", "S", "W", "S", "S", "W", "S", "S", "Mo", "S", "S", "W", "S", "S", "W", "S", "S", "W", "S", "S", "Mo", "S", "S", "W", "S", "S", "W", "S", "S", "W", "S", "S", "Mo", "S", "S", "W", "S", "S", "W", "S", "S", "W", "S", "S", "Mo", "S", "S", "W", "S", "S", "W", "S", "S", "W", "S", "S", "Mo", "S", "S", "W", "S", "S", "W", "S", "S", "W", "S"], "cell": [[16.660362, 0.0, 0.0], [-8.330179, 14.428297, 0.0], [0.0, 0.0, 23.795636]], "positions": [[-0.0, 1.923773, 7.0], [0.0, 0.0, 8.666989], [-0.0, 1.923773, 10.333978], [-1.666036, 4.809433, 7.0], [-1.666036, 2.885659, 8.666989], [-1.666036, 4.809433, 10.333978], [-3.332072, 7.695092, 7.0], [-3.332072, 5.771319, 8.666989], [-3.332072, 7.695092, 10.333978], [-4.998108, 10.580751, 7.0], [-4.998107, 8.656978, 8.666989], [-4.998108, 10.580751, 10.333978], [-6.664143, 13.46641, 7.0], [-6.664143, 11.542637, 8.666989], [-6.664143, 13.46641, 10.333978], [3.332072, 1.923773, 7.0], [3.332072, 0.0, 8.666989], [3.332072, 1.923773, 10.333978], [1.666037, 4.809433, 7.0], [1.666037, 2.885659, 8.666989], [1.666037, 4.809433, 10.333978], [1e-06, 7.695092, 7.0], [1e-06, 5.771319, 8.666989], [1e-06, 7.695092, 10.333978], [-1.666035, 10.580751, 7.0], [-1.666035, 8.656978, 8.666989], [-1.666035, 10.580751, 10.333978], [-3.332071, 13.46641, 7.0], [-3.332071, 11.542637, 8.666989], [-3.332071, 13.46641, 10.333978], [6.664145, 1.923773, 7.0], [6.664145, 0.0, 8.666989], [6.664145, 1.923773, 10.333978], [4.998109, 4.809433, 7.0], [4.998109, 2.885659, 8.666989], [4.998109, 4.809433, 10.333978], [3.332073, 7.695092, 7.0], [3.332073, 5.771319, 8.666989], [3.332073, 7.695092, 10.333978], [1.666037, 10.580751, 7.0], [1.666037, 8.656978, 8.666989], [1.666037, 10.580751, 10.333978], [2e-06, 13.46641, 7.0], [2e-06, 11.542637, 8.666989], [2e-06, 13.46641, 10.333978], [9.996217, 1.923773, 7.0], [9.996217, 0.0, 8.666989], [9.996217, 1.923773, 10.333978], [8.330182, 4.809433, 7.0], [8.330182, 2.885659, 8.666989], [8.330182, 4.809433, 10.333978], [6.664146, 7.695092, 7.0], [6.664146, 5.771319, 8.666989], [6.664146, 7.695092, 10.333978], [4.99811, 10.580751, 7.0], [4.99811, 8.656978, 8.666989], [4.99811, 10.580751, 10.333978], [3.332074, 13.46641, 7.0], [3.332074, 11.542637, 8.666989], [3.332074, 13.46641, 10.333978], [13.32829, 1.923773, 7.0], [13.32829, 0.0, 8.666989], [13.32829, 1.923773, 10.333978], [11.662254, 4.809433, 7.0], [11.662254, 2.885659, 8.666989], [11.662254, 4.809433, 10.333978], [9.996218, 7.695092, 7.0], [9.996218, 5.771319, 8.666989], [9.996218, 7.695092, 10.333978], [8.330182, 10.580751, 7.0], [8.330182, 8.656978, 8.666989], [8.330182, 10.580751, 10.333978], [6.664147, 13.46641, 7.0], [6.664147, 11.542637, 8.666989], [6.664147, 13.46641, 10.333978], [9.234412, 6.694825, 16.795636], [9.830208, 8.414741, 15.234307], [9.234412, 6.694825, 13.672978], [9.828641, 3.607118, 16.795636], [10.419125, 5.32179, 15.234307], [9.828641, 3.607118, 13.672978], [6.260131, 7.727679, 16.793353], [8.047201, 3.267644, 15.234307], [6.260131, 7.727679, 13.67526], [6.857494, 4.636354, 16.795636], [7.45422, 6.348863, 15.234307], [6.857494, 4.636354, 13.672978], [10.424437, 0.511269, 16.795636], [11.020233, 2.231185, 15.234307], [10.424437, 0.511269, 13.672978], [2.688487, 11.851859, 16.795636], [3.278971, 13.566531, 15.234307], [2.688487, 11.851859, 13.672978], [7.450156, 1.544123, 16.793353], [0.907047, 11.512385, 15.234307], [7.450156, 1.544123, 13.67526], [-0.28266, 12.881095, 16.795636], [0.314066, 14.593604, 15.234307], [-0.28266, 12.881095, 13.672978], [3.284283, 8.75601, 16.795636], [3.880079, 10.475926, 15.234307], [3.284283, 8.75601, 13.672978], [3.878512, 5.668304, 16.795636], [4.468996, 7.382975, 15.234307], [3.878512, 5.668304, 13.672978], [0.310002, 9.788864, 16.793353], [2.097072, 5.328829, 15.234307], [0.310002, 9.788864, 13.67526], [0.907365, 6.697539, 16.795636], [1.504091, 8.410049, 15.234307], [0.907365, 6.697539, 13.672978], [4.474308, 2.572455, 16.795636], [5.070104, 4.29237, 15.234307], [4.474308, 2.572455, 13.672978], [-3.261642, 13.913045, 16.795636], [5.659021, 1.19942, 15.234307], [-3.261642, 13.913045, 13.672978], [1.500027, 3.605308, 16.793353], [-5.043082, 13.57357, 15.234307], [1.500027, 3.605308, 13.67526], [2.09739, 0.513983, 16.795636], [2.694116, 2.226493, 15.234307], [2.09739, 0.513983, 13.672978], [-2.665846, 10.817195, 16.795636], [-2.07005, 12.537111, 15.234307], [-2.665846, 10.817195, 13.672978], [-2.071617, 7.729489, 16.795636], [-1.481133, 9.444161, 15.234307], [-2.071617, 7.729489, 13.672978], [-5.640127, 11.850049, 16.793353], [-3.853057, 7.390014, 15.234307], [-5.640127, 11.850049, 13.67526], [11.617598, 8.758724, 16.795636], [-4.446038, 10.471234, 15.234307], [11.617598, 8.758724, 13.672978], [-1.475821, 4.63364, 16.795636], [-0.880025, 6.353556, 15.234307], [-1.475821, 4.63364, 13.672978], [15.77877, 1.545933, 16.795636], [-0.291108, 3.260605, 15.234307], [15.77877, 1.545933, 13.672978], [12.21026, 5.666494, 16.793353], [13.99733, 1.206458, 15.234307], [12.21026, 5.666494, 13.67526], [12.807623, 2.575169, 16.795636], [13.40435, 4.287678, 15.234307], [12.807623, 2.575169, 13.672978], [8.044387, 12.878381, 16.795636], [0.31, 0.17, 15.234307], [8.044387, 12.878381, 13.672978], [8.638616, 9.790674, 16.795636], [9.2291, 11.505346, 15.234307], [8.638616, 9.790674, 13.672978], [5.070106, 13.911235, 16.793353], [6.857176, 9.451199, 15.234307], [5.070106, 13.911235, 13.67526], [5.667469, 10.819909, 16.795636], [6.264195, 12.532419, 15.234307], [5.667469, 10.819909, 13.672978]]}, "relaxed": {"symbols": ["Se", "W", "Se", "Se", "W", "Se", "Se", "W", "Se", "Se", "W", "Se", "Se", "W", "Se", "Se", "W", "Se", "Se", "W", "Se", "Se", "W", "Se", "Se", "W", "Se", "Se", "W", "Se", "Se", "W", "Se", "Se", "W", "Se", "Se", "W", "Se", "Se", "W", "Se", "Se", "W", "Se", "Se", "W", "Se", "Se", "W", "Se", "Se", "W", "Se", "Se", "W", "Se", "Se", "W", "Se", "Se", "W", "Se", "Se", "W", "Se", "Se", "W", "Se", "Se", "W", "Se", "Se", "W", "Se", "S", "Mo", "S", "S", "W", "S", "S", "W", "S", "S", "W", "S", "S", "Mo", "S", "S", "W", "S", "S", "W", "S", "S", "W", "S", "S", "Mo", "S", "S", "W", "S", "S", "W", "S", "S", "W", "S", "S", "Mo", "S", "S", "W", "S", "S", "W", "S", "S", "W", "S", "S", "Mo", "S", "S", "W", "S", "S", "W", "S", "S", "W", "S", "S", "Mo", "S", "S", "W", "S", "S", "W", "S", "S", "W", "S", "S", "Mo", "S", "S", "W", "S", "S", "W", "S", "S", "W", "S"], "cell": [[16.660362, 0.0, 0.0], [-8.330179, 14.428297, 0.0], [0.0, 0.0, 23.960367]], "positions": [[-0.000133, 1.923709, 7.000336], [9e-05, -0.000166, 8.659552], [0.002817, 1.925461, 10.317105], [-1.666077, 4.8094, 7.0], [14.994721, 2.885298, 8.658099], [-1.667345, 4.810467, 10.312963], [-3.332026, 7.69496, 7.000439], [13.327269, 5.771473, 8.65823], [-3.33475, 7.695282, 10.319176], [-4.998134, 10.580888, 7.000469], [-4.99819, 8.657126, 8.658314], [-4.997095, 10.579022, 10.319637], [-6.664218, 13.466452, 7.000543], [9.99656, 11.542857, 8.659076], [-6.664296, 13.465307, 10.319532], [3.331951, 1.923635, 7.000458], [3.33136, -0.000131, 8.658824], [3.330772, 1.923835, 10.319268], [1.665892, 4.809518, 7.000413], [1.666283, 2.886235, 8.658555], [1.667034, 4.811258, 10.318852], [1.7e-05, 7.695092, 7.0005], [0.000273, 5.77206, 8.658577], [-0.001545, 7.696115, 10.319038], [-1.665979, 10.580732, 7.000364], [-1.666279, 8.656693, 8.658997], [-1.664011, 10.58021, 10.317574], [-3.332087, 13.466433, 7.000069], [-3.331806, 11.541653, 8.658264], [-3.332476, 13.463765, 10.313856], [6.664198, 1.923684, 7.000296], [6.663973, 0.000334, 8.658072], [6.660731, 1.92515, 10.316608], [4.998196, 4.809433, 7.000441], [4.997332, 2.885678, 8.658417], [4.998349, 4.808128, 10.319619], [3.33204, 7.695229, 7.000407], [3.332449, 5.770934, 8.658465], [3.332418, 7.691767, 10.317908], [1.665877, 10.580656, 7.000514], [1.665902, 8.656927, 8.659588], [1.666873, 10.581217, 10.319391], [-0.000162, 13.466413, 7.000172], [0.000486, 11.542687, 8.658812], [0.001764, 13.469289, 10.315201], [9.996156, 1.92392, 7.000493], [9.996818, 0.000634, 8.658376], [9.996169, 1.923539, 10.319269], [8.330163, 4.809372, 7.00056], [8.330142, 2.885893, 8.659429], [8.331028, 4.81, 10.319596], [6.664105, 7.695103, 7.000055], [6.664474, 5.770574, 8.658718], [6.666406, 7.694944, 10.313627], [4.998083, 10.580627, 7.000187], [4.997751, 8.656526, 8.658214], [4.994979, 10.580139, 10.315532], [3.331997, 13.466389, 7.000502], [3.331312, 11.542904, 8.658538], [3.332015, 13.466788, 10.320453], [13.328336, 1.923874, 7.000267], [13.328313, -0.00068, 8.658424], [13.330061, 1.920853, 10.31651], [11.662152, 4.809394, 7.000366], [11.662226, 2.885124, 8.658851], [11.661157, 4.807271, 10.317453], [9.996009, 7.695032, 7.000415], [9.996027, 5.771511, 8.659253], [9.997802, 7.697297, 10.318932], [8.330111, 10.580791, 7.000295], [8.330809, 8.657593, 8.65823], [8.329, 10.583233, 10.316538], [6.664261, 13.466324, 7.000492], [6.663538, 11.54301, 8.658569], [6.662729, 13.466731, 10.319334], [9.234629, 6.695223, 16.958869], [9.830778, 8.41364, 15.388641], [9.233675, 6.694268, 13.81712], [9.829244, 3.606647, 16.95896], [10.419622, 5.32175, 15.387755], [9.830305, 3.607091, 13.81486], [6.259999, 7.727458, 16.957422], [8.047177, 3.267662, 15.387407], [6.257415, 7.727966, 13.825519], [6.856592, 4.6361, 16.959627], [7.454071, 6.348153, 15.388703], [6.85459, 4.63628, 13.815543], [10.424442, 0.512039, 16.958556], [11.019346, 2.231297, 15.388238], [10.424655, 0.509937, 13.815694], [2.688754, 11.850972, 16.95932], [3.279541, 13.566472, 15.388052], [2.690045, 11.851658, 13.815108], [7.45072, 1.543793, 16.957316], [0.907272, 11.511349, 15.388211], [7.452984, 1.541716, 13.821347], [-0.283825, 12.880631, 16.960367], [8.644554, 0.164328, 15.388867], [-0.284579, 12.878013, 13.820609], [3.284617, 8.756625, 16.959541], [3.880473, 10.476493, 15.388686], [3.285269, 8.758926, 13.817774], [3.879032, 5.667767, 16.959637], [4.468159, 7.383254, 15.388779], [3.877884, 5.667865, 13.814848], [0.310304, 9.789312, 16.956774], [2.097102, 5.327767, 15.388046], [0.309066, 9.789118, 13.818388], [0.906089, 6.697096, 16.958783], [1.503827, 8.410647, 15.387438], [0.907692, 6.695231, 13.816924], [4.474939, 2.57405, 16.958875], [5.070016, 4.293238, 15.388249], [4.476397, 2.575237, 13.816669], [-3.261272, 13.912003, 16.959502], [5.660205, 1.200341, 15.389068], [-3.260618, 13.914602, 13.82306], [1.500066, 3.605544, 16.957152], [-5.043911, 13.573711, 15.388552], [1.501032, 3.603242, 13.818809], [2.096318, 0.51387, 16.958694], [2.694404, 2.226713, 15.388151], [2.096901, 0.515743, 13.816141], [-2.665253, 10.818333, 16.959319], [-2.070487, 12.536851, 15.389864], [-2.668544, 10.819085, 13.817949], [-2.071164, 7.729139, 16.95879], [-1.481014, 9.444659, 15.387951], [-2.07004, 7.729564, 13.816823], [-5.640441, 11.850098, 16.957384], [-3.852411, 7.39054, 15.388099], [-5.640592, 11.850773, 13.81795], [-5.043326, 8.758274, 16.958991], [-4.44688, 10.471604, 15.387833], [-5.043031, 8.757708, 13.81406], [-1.475714, 4.6345, 16.960274], [-0.879615, 6.353769, 15.38907], [-1.474626, 4.633961, 13.823045], [-0.880776, 1.544951, 16.959436], [-0.290699, 3.260073, 15.389136], [-0.88364, 1.5436, 13.818449], [12.210181, 5.66641, 16.957713], [13.996555, 1.206365, 15.388581], [12.212471, 5.66924, 13.819575], [12.806814, 2.575622, 16.959025], [13.403867, 4.288637, 15.389502], [12.804672, 2.577247, 13.820287], [8.044632, 12.879208, 16.959578], [0.309946, 0.169577, 15.387704], [8.045574, 12.878301, 13.815298], [8.639323, 9.790519, 16.959206], [9.229453, 11.505409, 15.387885], [8.640689, 9.786713, 13.820176], [5.069926, 13.910965, 16.956641], [6.857324, 9.450771, 15.390191], [5.069055, 13.91197, 13.817442], [5.667002, 10.819942, 16.959602], [6.264651, 12.533639, 15.388241], [5.670019, 10.821128, 13.820349]]}}, "run_times": ["r²SCAN+rVV10 relaxation of a free sheet in VASP, on 10×10 k-points (3 atoms): 314 s on 16 vCPUs (Intel Xeon).", "r²SCAN and HSE06 bands of a free sheet in VASP, on 18×18 k-points (3 atoms): 209 s on 16 vCPUs (Intel Xeon).", "r²SCAN bands of a free sheet with spin–orbit coupling in VASP, on 36×36 k-points (3 atoms): 575 s on 16 vCPUs (AMD EPYC).", "r²SCAN+rVV10 relaxation of a free sheet in VASP, on 5×5 k-points (12 atoms): 1,694 s on 16 vCPUs (AMD EPYC).", "r²SCAN and HSE06 bands of a free sheet in VASP, on 6×6 k-points (12 atoms): 238 s on 60 vCPUs (Intel Xeon).", "r²SCAN bands of a free sheet with spin–orbit coupling in VASP, on 6×6 k-points (12 atoms): 165 s on 60 vCPUs (Intel Xeon).", "r²SCAN+rVV10 search for the stack's spacing in VASP, on 2×2 k-points (159 atoms): 15,799 s on 60 vCPUs (AMD EPYC).", "r²SCAN+rVV10 relaxation of the stack in VASP, on 2×2 k-points (159 atoms): 21,760 s on 60 vCPUs (AMD EPYC).", "r²SCAN+rVV10 energy and dipole of the stack in VASP, on 2×2 k-points (159 atoms): 2,665 s on 60 vCPUs (Intel Xeon).", "r²SCAN+rVV10 energy and dipole of the stack's lower sheet in VASP, on 2×2 k-points (75 atoms): 1,737 s on 60 vCPUs (AMD EPYC).", "r²SCAN+rVV10 energy and dipole of the stack's upper sheet in VASP, on 2×2 k-points (84 atoms): 7,826 s on 60 vCPUs (AMD EPYC)."]}